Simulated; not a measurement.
{"formula": "CoB2O4", "space_group": "C2/c", "property": "effective masses", "method": {"name": "r²SCAN+U without spin–orbit coupling or phonons, as the bare bands' conductivity masses, averaged over each edge's carriers at 300 K", "program": "The DFT code and BoltzTraP2 26.3.1"}, "notes": ["A carrier's mass is the harmonic mean over directions.", "The distance to the next band is the least at one k-point, among the states within 0.1 eV of the edge.", "The moments are held in their order, which a real crystal may have lost at 300 K. Another order, even of nearly the same energy, can halve or double a heavy mass.", "Values are capped at 50 mₑ. A heavier mass is only rough, and the interpolation's noise can make it far too light.", "These masses can depend strongly on the U, and with the same U two codes differed by a quarter in one of our tests. Real carriers in such a crystal may hop as small polarons, which are left out.", "The remaining notes are on the crystal's structure and ground state.", "In our tests on oxides, the gap in r²SCAN with a U missed measured ones by 0.5 eV on average, and was about as often too wide as too narrow.", "r²SCAN+U can choose the wrong magnetic order, or give one to a crystal that really has none."], "caution": "Some of these results are doubtful; see the notes after them.", "structure": {"cell": {"a": 9.354, "b": 5.616, "c": 4.429, "beta": 108.42}, "sites": [["Co", "4e", 0, 0.1568, 0.25], ["B", "8f", 0.1865, 0.3922, 0.875], ["O", "8f", 0.139, 0.4131, 0.533], ["O", "8f", 0.1448, 0.1527, 0.9781]], "relaxed_in": "r²SCAN+U (U = 2.3 eV on Co)", "starting_structure": "a calculated one from the Materials Project"}, "values": {"electron_mass_mₑ": 29, "electron_masses_by_direction_mₑ": {"along c": 12, "normal to the bc plane": "over 50", "along b": "over 50"}, "electron_density_of_states_mass_mₑ": 17, "effective_density_of_conduction_states_at_300_K_per_cm3": 1.7e+21, "distance_to_the_next_conduction_band_of_its_spin_eV": 0.17, "hole_mass_mₑ": 8.4, "hole_masses_by_direction_mₑ": {"at 22° from c": 5.3, "along b": 10, "at 22° from the normal to the bc plane": 14}, "hole_density_of_states_mass_mₑ": 7.4, "effective_density_of_valence_states_at_300_K_per_cm3": 5.1e+20, "distance_to_the_next_valence_band_of_its_spin_eV": 0.22}, "ground_state": {"method": "r²SCAN+U", "program": "dft", "energy_above_hull_meV_per_atom": 47, "magnetic_order": "antiferromagnetic"}, "notes_on_the_results": {"notes": ["Electrons: 12.1 mₑ along c, 70 normal to the bc plane and 190 along b, with a harmonic mean of 29.4. Their density-of-states mass, with all bands and valleys, is 16.6 mₑ. At the edge's own wavevector, the next band of its spin lies 0.45 eV higher. Among the states within 0.1 eV of the edge, that vertical distance falls to about 0.17 eV.", "The magnetic cell is twice as large as the crystal's primitive cell. That folds the bands, so the next band can be the same one, brought from another wavevector."], "on_the_method": {"known_error": "We have no test on magnets or on bands as narrow as its electrons' and holes', whose masses depend strongly on the functional and the U, and whose real carriers often hop as small polarons."}}, "run_times": {"this_property": ["r²SCAN+U single point with band energies, 5 runs (28 atoms, 216 k-points, spin-polarised): from 27 s (bands at 77 k-points) to 57 s (bands at 320 k-points) on 16 vCPUs, summing to 3.5 min.", "BoltzTraP2, band interpolation and Boltzmann transport (28 atoms, 12 bands, 363 irreducible k-points): 8 s on 4 vCPUs (AMD EPYC).", "Together these used 56 vCPU-minutes."]}}